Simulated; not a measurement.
{"property": "adsorption energy", "adsorbate": "PCl3", "adsorbate_name": "phosphorus trichloride", "adsorbate_formula": "Cl3P", "surface": "α-quartz SiO₂(0001) with 9.7 geminal silanols per nm²", "series": ["Adsorption of the compounds MCl3 on α-quartz SiO₂(0001) with 9.7 geminal silanols per nm², changing the central atom M", "Adsorption of PCl3 on hydroxylated SiO₂, changing its form and face"], "definition": "The energy of the slab with one adsorbate, less those of the relaxed clean slab and the free adsorbate, so that a negative one means binding. It has no zero-point, thermal or spin–orbit term.", "method": "Plane-wave PAW DFT, with a dipole correction and Gaussian smearing of 0.01 eV, extrapolated to none. r²SCAN+rVV10 relaxed the slabs at a cutoff of 570 eV with the Γ point. rev-vdW-DF2, RPBE-D3, HSE06-D3 and ωB97M-V are self-consistent single points on those structures, at 510 eV (570 for ωB97M-V). D3 is the dftd3 library's, with zero damping for RPBE and Becke–Johnson damping for HSE06. The free adsorbate is in a box, at Γ. The DFT code's cutoffs are the middle of a smooth edge, and its single points have its search for lower electronic states. The slab's runs have no spin, and that with the adsorbate was tested for a magnetic state.", "slab": "The slab was cut from the bulk crystal, with five planes of Si. Its lowest layers are held at the bulk's places, and their cut bonds are capped with OH. Its top was annealed with the learned potential PET-MAD-S 1.6, and r²SCAN+rVV10 then chose among several forms. Its cell has 35 Si, 84 O and 28 H, and one adsorbate on one side, which is 0.70 per nm².", "search": "The learned potential PET-MAD with D3 and another learned potential proposed poses from 208 starts and 48 further moves. DFT took a few steps in 10 trials, and went on to relax 4. The search was for the whole molecule, and didn't look for its reactions, whose products may lie much lower. Starts were put in contact, so a barrier may lie between the gas and a structure here.", "known_errors": "Against 14 measured energies of small molecules on hydroxylated silica, r²SCAN+rVV10 failed our check. It missed them by 0.51 eV on average (95% of their mean), mostly binding too strongly, and changes between like cases by 0.30 eV (326%). The other methods' errors in the energies were 83% in rev-vdW-DF2, 78% in RPBE-D3, 101% in HSE06-D3 and 93% in ωB97M-V. All but one of those cases set a powder against the best site of a small patch of glass, which has deep hollows and strained Si. They leave out additions across a Si–O bond, by a rule made after the first results. On quartz, the one crystal, r²SCAN+rVV10's error was 5%. None of those adsorbates had Cl or P. In 76 adsorptions of molecules on silicon and, less often, its oxide and nitride, mostly weak ones, the mean differences from our values corrected to CCSD(T) were 8% (0.05 eV) for r²SCAN+rVV10, 10% for rev-vdW-DF2, 12% for ωB97M-V, 15% for RPBE-D3 and 17% for HSE06-D3. In 70 random cases, two searches that were at least as thorough as this one differed by over 0.05 eV in five (by up to 1.2 eV, or about 50%), and in a sixth only one of them found a minimum with the molecule whole. So a lower structure is missed in a few per cent or more. In 25 cases, 1.3 to 2 times the area moved the energy by 0.02 eV on average (1%), and 0.19 at most. In 27 cases on nine crystalline faces, a slab half as thick again moved it by 0.01 eV on average (1%) and 0.08 at most, but on rutile TiO₂(110) the thickness moved it by up to 0.3 eV (12%).", "adsorption_energy_eV": {"r²SCAN+rVV10": -0.36, "rev-vdW-DF2": -0.29, "RPBE-D3": -0.29, "HSE06-D3": -0.37, "ωB97M-V": -0.38}, "agreement": "The 5 functionals agree on the sign. They span 0.09 eV, or 25% of r²SCAN+rVV10's value.", "in_r²SCAN+rVV10": {"geometry": {"about": "A bond here is a distance within 0.4 Å of the sum of two covalent radii, or 0.3 Å with H.", "binding": "No atom of it is within bonding distance of the surface, and it has no ordinary hydrogen bond.", "pair_that_comes_nearest_to_a_bond_ang": {"adsorbate P to surface O": 3.02}, "height_of_its_lowest_Cl_over_the_outermost_O_ang": 2.13, "its_most_changed_bonds_free_and_adsorbed_ang": {"P–Cl": [[2.055, 2.072], [2.056, 2.06], [2.055, 2.057]]}, "largest_move_in_the_slab_but_for_H_ang": {"O": 0.03}, "shortest_distance_to_its_periodic_images_ang": 10.06}, "parts_of_the_energy_eV": {"straining_the_slab": 0.01, "straining_the_adsorbate": 0.0, "joining_the_two_in_those_shapes": -0.37}, "rVV10's_term_within_the_whole_eV": -0.22, "bader_charges_e": {"net_on_the_adsorbate's_atoms": 0.0}, "dipole_of_the_free_adsorbate_debye": 0.48, "shift_of_the_vacuum_level_on_adsorption_eV": 0.05, "vibrations": {"about": "Harmonic and unscaled. The slab is fixed. Modes against the surface are rough, and those under 100 cm⁻¹ aren't listed.", "free_per_cm": [505, 486, 486, 255, 183, 183], "adsorbed_per_cm": [499, 483, 470, 253, 188, 186], "change_of_zero_point_energy_on_adsorption_eV": 0.01}, "structure": {"about": "In Å, from the slab's nearest atom, with z along the outward normal.", "cell_ang": [[12.878, 0.0, 0.0], [-6.439, 11.153, 0.0], [0.0, 0.0, 30.0]], "adsorbate": ["P 0.85 -0.12 2.90", "Cl 2.58 0.60 2.02", "Cl 1.44 -0.13 4.87", "Cl -0.32 1.58 2.88"], "nearest_atoms_of_the_slab": ["O 0.00 0.00 0.00", "H 0.35 1.80 -0.08", "H 2.76 3.01 0.04", "H 4.96 0.19 -0.08", "H 3.68 -1.75 0.03", "H -0.96 -0.19 -0.03", "O 3.71 3.22 0.01", "O 0.78 2.65 -0.31", "O 2.19 0.02 -1.48", "O 4.63 -1.56 0.02", "O 5.36 1.06 -0.27", "O 1.67 -2.13 -0.27", "Si 0.94 -0.89 -1.00"]}}, "orbital_levels_from_the_vacuum_eV": {"about": "A thin slab's edges differ from a thick crystal's, and may be those of either face. An empty level within 1.2 eV of the vacuum is left out.", "r²SCAN+rVV10": {"clean_slab_over_the_whole_zone": {"highest_filled": -8.37, "lowest_empty": -1.91}, "free_adsorbate": {"highest_filled": -7.31, "lowest_empty": -2.1}, "with_the_adsorbate_on_the_mesh": {"highest_filled": -7.39, "lowest_empty": -2.3, "shares_of_those_on_the_adsorbate": [0.97, 0.94]}}, "HSE06": {"clean_slab_over_the_whole_zone": {"highest_filled": -9.29, "lowest_empty": -1.64}, "free_adsorbate": {"highest_filled": -7.86, "lowest_empty": -1.83}, "with_the_adsorbate_on_the_mesh": {"highest_filled": -7.92, "lowest_empty": -1.97, "shares_of_those_on_the_adsorbate": [0.97, 0.93]}}}, "runs_below": "They are those on the slab with its adsorbate, and any that ran out of memory. The references' had like inputs, and are left out with their warnings. The first steps were stopped after six on purpose, which the DFT code can call a failure.", "run_times": ["relaxations with a learned potential, and not DFT (151 atoms): 30 s on one shared H100.", "search for poses with the learned potential PET-MAD-S 1.6.0 and D3 (151 atoms): 1,756 s on 16 vCPUs (AMD EPYC).", "r²SCAN+rVV10 first steps from several poses in the DFT code, 3 runs (151 atoms): 241 to 291 s each on 8 vCPUs (AMD EPYC, Intel Xeon).", "r²SCAN+rVV10 relaxation, 4 runs (151 atoms): 29 to 555 s each on 8 vCPUs (AMD EPYC).", "r²SCAN+rVV10 forces at displaced structures, for vibrations, in the DFT code (151 atoms): 994 s on 8 vCPUs (Intel Xeon).", "r²SCAN+rVV10 single point, 2 runs (151 atoms): 268 to 443 s each on 8 vCPUs (Intel Xeon).", "rev-vdW-DF2 and RPBE single points (151 atoms): 137 s on 8 vCPUs (Intel Xeon).", "HSE06 single point (151 atoms): 808 s on 8 vCPUs (Intel Xeon).", "run in the DFT code that needed more memory: 419 s on 8 vCPUs (AMD EPYC).", "ωB97M-V single point (151 atoms): 1,416 s on 16 vCPUs (Intel Xeon)."]}